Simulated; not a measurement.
{"material": "amorphous Si₅₂Al₄₈ oxide", "nominal_atomic_percent": {"Al": 17.39, "O": 63.77, "Si": 18.84}, "how_its_cells_were_made": "The learned potential PET-MAD-S 1.6 cooled 6 melts of about 101 atoms (starting temperature 3700 to 4500 K) at 81 to 99 K/ps, with its pressure corrected to DFT's, to 45% of their starting temperature, and then to 300 K in a few ps. VASP, in r²SCAN+rVV10 without spin, then relaxed each glass's atoms and volume at 0 K. Springs kept the hot anions from pairing. So fast a quench leaves more disorder than a real glass has, and the composition may really crystallise or unmix.", "cell": "Number 2 of 6. One cell's values scatter about the glass's.", "atoms_in_the_cell": {"Al": 18, "O": 65, "Si": 19}, "structure": {"method": "A learned potential's quench, last relaxed in r²SCAN+rVV10 by our DFT code.", "cubic_cell_side_angstrom": 11.298, "positions_angstrom": {"Al": [[9.47, 8.55, 5.98], [5.49, 8.96, 6.42], [10.09, 3.74, 6.52], [9.71, 3.36, 2.28], [1.36, 4.01, 7.42], [3.13, 3.73, 2.36], [7.43, 4.33, 4.2], [7.84, 8.21, 8.43], [0.1, 8.32, 11.22], [3.95, 10.81, 8.56], [7.61, 6.84, 1.85], [5.94, 1.59, 5.38], [1.58, 7.68, 5.95], [3.72, 1.72, 0.65], [1.04, 0.02, 7.82], [7.75, 1.59, 0.11], [1.97, 11.08, 10.78], [5.03, 5.89, 5.92]], "O": [[11.09, 2.43, 1.96], [9.6, 2.09, 9.49], [6.92, 0.55, 6.22], [2.72, 7.05, 10.19], [3.6, 10.89, 4.28], [9.49, 4.69, 10.05], [4.64, 6.16, 4.25], [2.05, 4.08, 3.63], [5.2, 9.97, 2.25], [1.6, 7.8, 7.75], [9.16, 7.11, 2.58], [3.37, 0.09, 0.42], [6.75, 1.68, 1.56], [0.16, 7.46, 9.55], [0.22, 9.93, 8.49], [7.68, 8.98, 9.92], [2.33, 0.12, 9.05], [2.26, 2.77, 1.09], [1.75, 6.1, 5.39], [6.82, 5.35, 2.88], [0.31, 3.32, 10.75], [5.81, 0.62, 3.79], [9.3, 5.23, 6.41], [0.71, 0.8, 0.06], [1.72, 5.31, 8.49], [4.5, 2.54, 10.71], [4.45, 2.05, 5.98], [9.54, 8.32, 7.85], [5.81, 7.3, 2.15], [8.3, 7.4, 5.51], [4.18, 10.2, 6.84], [4.24, 5.01, 1.93], [7.51, 6.59, 7.92], [11.13, 1.19, 7.64], [0.43, 4.01, 5.75], [5.06, 7.37, 6.75], [1.75, 9.25, 11.06], [10.03, 4.97, 1.4], [4.33, 2.31, 2.33], [9.05, 2.41, 6.83], [9.87, 9.11, 0.09], [11.25, 5.69, 3.53], [6.98, 2.2, 10.01], [8.68, 0.06, 8.08], [8.97, 10.17, 5.73], [8.97, 3.69, 3.78], [2.54, 2.8, 7.57], [0.22, 7.17, 1.23], [11.22, 8.3, 6.21], [8.65, 3.15, 0.76], [6.34, 2.89, 4.08], [11.01, 3.81, 8.13], [1.79, 11.1, 6.29], [7.27, 8.77, 1.05], [4.04, 4.63, 6.49], [3.88, 9.28, 9.36], [8.21, 11.2, 0.14], [5.18, 0.59, 8.97], [5.19, 3.11, 8.25], [2.63, 8.78, 5.23], [5.79, 9.42, 4.76], [4.41, 8.4, 0.39], [7.77, 5.87, 0.4], [7.0, 9.42, 7.32], [6.82, 5.2, 5.68]], "Si": [[5.63, 8.73, 1.35], [1.06, 4.97, 4.51], [7.99, 6.13, 6.47], [5.47, 2.09, 9.49], [2.97, 10.28, 5.65], [0.72, 2.28, 0.65], [9.58, 1.39, 7.98], [4.06, 3.14, 7.1], [1.65, 6.76, 9.04], [8.35, 9.62, 11.21], [10.54, 6.36, 2.23], [5.07, 10.43, 3.79], [5.22, 5.87, 2.84], [7.91, 10.75, 6.79], [5.85, 1.95, 2.79], [10.46, 3.45, 9.62], [8.83, 4.72, 0.21], [3.24, 8.54, 10.59], [11.2, 8.47, 8.01]]}}, "density": {"method": "The volume that VASP's r²SCAN+rVV10 gave after the learned potential's quench.", "known_error": "It was 4% from the measured density (root mean square) in 45 oxide glasses and dense films.", "g_per_cm3": 2.37}, "thermal_conductivity": {"method": "Calculated by the harmonic theory of Allen and Feldman, in r²SCAN+rVV10 without spin, by our plane-wave PAW DFT code. That relaxed the cell's atoms again at its volume, to 0.003 eV/Å, and found its force constants by perturbation theory, at 500 eV and Γ. They were interpolated to 4×4×4 wavevectors, with the long-ranged forces of the Born charges. A mode's diffusivity sums its couplings to the others by the heat flux, and we gave that sum's delta function a Gaussian's standard deviation of 1.5 meV, which is four spacings of the lower half of the modes. The modes have Bose–Einstein statistics, and the structure is frozen at every temperature. Anharmonicity, the long free paths of sound waves, any electrons' heat and a film's interfaces are left out.", "known_error": "It usually reads low, and it failed its check on films. For about 55 bulk oxide glasses at room temperature, it gave a median 0.8 of the measured value, and 0.65 to 1.1 for eight in ten. About a quarter of those were measured as diffusivities, which we multiplied by our own heat capacities. For 19 oxide and nitride films the median was 0.8 too, but that range was 0.5 to 1.6, and it predicted the changes between one laboratory's films no better than assuming none. In–Zn and In–Ga–Zn oxides read 0.45 to 0.75, and no oxide of Hf or Zr could be checked. Other temperatures are nearly unchecked, and the cold values can be much lower still, as Si₃N₄'s was at 100 K.", "at_300_k_w_per_m_k": 0.837, "along_x_y_and_z_at_300_k_w_per_m_k": [0.853, 0.845, 0.814], "by_temperature_w_per_m_k": {"100 K": 0.395, "150 K": 0.563, "200 K": 0.683, "250 K": 0.771, "300 K": 0.837, "400 K": 0.928, "500 K": 0.984, "600 K": 1.02}}, "dielectric_response": {"method": "Perturbation theory in r²SCAN+rVV10 by our DFT code, on a shifted 2×2×2 mesh, with the ions' part from the harmonic modes at Γ. One soft mode can dominate that part in a cell.", "known_error": "These weren't themselves checked against measurements. In 356 oxide cells both constants were a median 2% above those of a method in VASP, whose static constant erred by about 25% against measured oxides. That one was 1.6 to 1.8 times too high for five of nine films with much La or Zr, and only 0.4 to 0.6 of the four highest measured constants, those of Nb₂O₅, SrTa₂O₆, LaLuO₃ and a bismuth borate.", "electronic_dielectric_constant": 2.28, "static_dielectric_constant": 4.84, "mean_born_charges_e": {"Al": 2.65, "O": -1.64, "Si": 3.08}}, "run_times": ["r²SCAN+rVV10 relaxation, perturbation theory with a field and Allen–Feldman sums in our DFT code (102 atoms): 432 s on 16 vCPUs (AMD EPYC)."]}